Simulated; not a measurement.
{"formula": "LuBi2O4I", "space_group": "P4/mmm", "property": "effective masses", "method": {"name": "r²SCAN without spin–orbit coupling or phonons, as the bare bands' conductivity masses, averaged over each edge's carriers at 300 K", "program": "The DFT code and BoltzTraP2 26.3.1", "known_error": "Without spin–orbit coupling, masses in compounds of Tl, Pb, Bi, Po or At can be far off, and in our tests on two lead chalcogenides were about four times the measured ones or more."}, "notes": ["A carrier's mass is the harmonic mean over directions.", "The distance to the next band is the least at one k-point, among the states within 0.1 eV of the edge.", "Spin–orbit coupling on its heavy atoms can change the masses markedly.", "r²SCAN puts lutetium's filled 4f level too high, so it may form the valence top here or mix into it, where a real crystal's doesn't.", "Values are capped at 50 mₑ. A heavier mass is only rough, and the interpolation's noise can make it far too light.", "The remaining notes are on the crystal's structure and ground state.", "The gap in r²SCAN is typically 20 to 30% too narrow, by our tests.", "With spin–orbit coupling a gap in r²SCAN is usually too narrow, so it needn't be nearer the real one than the gap without."], "values": {"electron_mass_mₑ": 0.24, "electron_masses_by_direction_mₑ": {"in the ab plane": 0.19, "along c": 0.46}, "electron_density_of_states_mass_mₑ": 0.25, "effective_density_of_conduction_states_at_300_K_per_cm3": 3.2e+18, "conduction_bottom_at": "Γ", "distance_to_the_next_conduction_band_eV": 1.74, "hole_mass_mₑ": 0.73, "hole_masses_by_direction_mₑ": {"in the ab plane": 0.49, "along c": "over 50"}, "hole_density_of_states_mass_mₑ": 3.3, "effective_density_of_valence_states_at_300_K_per_cm3": 1.5e+20, "valence_top_at": "X", "distance_to_the_next_valence_band_eV": 0.22}, "structure": {"cell": {"a": 3.879, "c": 9.668}, "sites": [["Lu", "1a", 0, 0, 0], ["Bi", "2h", 0.5, 0.5, 0.2528], ["O", "4i", 0, 0.5, 0.1384], ["I", "1b", 0, 0, 0.5]], "relaxed_in": "r²SCAN", "starting_structure": "a measured one from the Crystallography Open Database"}, "ground_state": {"method": "r²SCAN", "program": "dft", "energy_above_hull_meV_per_atom": 0, "magnetic_order": "none"}, "notes_on_the_results": {"notes": ["Holes, whose edge lies at X: 0.49 mₑ in the ab plane and over 260 along c, with a harmonic mean of 0.73. Their density-of-states mass, with all bands and valleys, is 3.27 mₑ. At the edge's own wavevector, the next band lies 0.67 eV lower. Among the states within 0.1 eV of the edge, that vertical distance falls to about 0.22 eV."]}, "run_times": {"this_property": ["r²SCAN single point with band energies, 3 runs (8 atoms, 72 k-points): from 9 s (bands at 1 k-point) to 17 s (bands at 184 k-points) on 4 vCPUs (AMD EPYC), summing to 36 s.", "r²SCAN single point with band energies, 4 runs (8 atoms, 72 k-points): from 7 s to 12 s (both of those: bands at 320 k-points) on 16 vCPUs (AMD EPYC), summing to 38 s.", "BoltzTraP2, band interpolation and Boltzmann transport (8 atoms, 3 bands, 697 irreducible k-points): 22 s on 4 vCPUs (Intel Xeon).", "Together these used 14 vCPU-minutes."]}}